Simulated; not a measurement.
{"formula": "Na2NiS2", "space_group": "Cmc2_1", "property": "Bader charges", "method": {"name": "r²SCAN, with Bader's analysis of the density", "program": "our DFT code", "known_error": "In our tests on over 100 crystals, our DFT code's and VASP's mean charges of an element differed by 0.01 e in the median, and by about 0.3 e at most, in perchlorates, where our DFT code's match a calculation with all the electrons."}, "notes": ["A Bader charge is not an oxidation state: in a salt it's usually smaller, and in an alloy it also counts how the atoms share the space.", "Our own script averages the atoms' charges, and gives any maximum of the density on a bond between two like atoms of a non-metal or metalloid to those atoms."], "values": {"mean_charges_e": {"Na": 0.85, "Ni": 0.41, "S": -1.05}, "mean_basin_volumes_Å3": {"Na": 9.4, "Ni": 15.4, "S": 29.3}}, "structure": {"cell": {"a": 3.35, "b": 10.328, "c": 10.736}, "sites": [["Na", "4a", 0, 0.0706, 0], ["Na", "4a", 0, 0.3275, 0.208], ["Ni", "4a", 0, 0.3682, 0.871], ["S", "4a", 0, 0.05, 0.2603], ["S", "4a", 0, 0.2124, 0.4828]], "relaxed_in": "r²SCAN", "starting_structure": "a calculated one from the Open Quantum Materials Database"}, "ground_state": {"method": "r²SCAN", "program": "our DFT code", "energy_above_hull_meV_per_atom": 0, "magnetic_order": "none"}, "notes_on_the_results": {"notes": ["The remaining notes are on the crystal's structure and ground state.", "At its size, the gap in r²SCAN is typically 20 to 40% too narrow, by our tests, and can be under half the real one."]}, "run_times": {"this_property": ["Our DFT code, r²SCAN single point with Bader charges (10 atoms, 216 k-points): 44 s on 4 vCPUs (Intel Xeon)."]}}